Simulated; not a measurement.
{"material": "amorphous Sb₃₉Ge₂₂Te₃₉", "family": "selector and phase-change alloys", "design": {"base": "Ge", "second": "Te", "second_percent": 39, "third": "Sb", "third_percent": 39, "fourth": null, "fourth_percent": 0}, "nominal_atomic_percent": {"Ge": 22.0, "Sb": 39.0, "Te": 39.0}, "method": "One cell of this glass, which learned potentials quenched from the melt and DFT then relaxed. One cell's values scatter about the glass's. The melts were cooled under a load, which was chosen to bring six trial glasses near their measured densities. So fast a quench leaves more disorder than a real glass has, and the composition may really crystallise or unmix. VASP then calculated the cells in r²SCAN+rVV10 at one k-point, without spin. A cell counts as relaxed if no force is over 0.15 eV/Å. A learned potential proposes how the ions follow a strain or a field, and directions in which it slides are pinned. That can leave one cell's modulus a fifth too high. The moduli are Voigt's averages, an upper bound. Neighbours are counted within 0.4 Å of the sum of their covalent radii but not across four-membered rings, and their means are over the atoms. The mean bond length averages each kind of bond's median. The formation energy is from the elements' crystals and molecules, whose runs had their own cutoff and k-meshes, with no correction. The electrons' responses are plain r²SCAN's. The spectrum is of independent electrons on a finer mesh, with the empty bands raised by HSE06's shift. Tauc's line is fitted where α is 100,000 to 400,000 per cm. The index is at 1550 nm, from that spectrum alone. The index leaves out the defects' absorption, below the Tauc gap or under 0.25 eV in r²SCAN. A nearly gapless cell's index can be a fifth from the others'.", "check_against_measurements": {"summary": "Against measurements on chalcogenide films and glasses, this method's mean error, and its root-mean-square error in a change, were: density 3% low and 4% (32 cases, and 1 with no value); Young's modulus 14% low and 20% (32 cases); index 7% high and 11% (18 cases); dielectric constant κ 4% high and 24% (8 cases, and 2 with no value); Tauc gap 22% low and 29% (27 cases). Over amorphous materials of all sorts, they were 1% high and 2% for 50 bond lengths, and 1% high and 13% for 53 coordination numbers. Between like materials the Tauc gap did no better than predicting no change. There were too few cases to judge dielectric constant κ. No formation energy or thermal conductivity was compared.", "properties": {"density": {"bar": "met", "least_change_taken_as_resolved": "10%"}, "Young's modulus": {"bar": "missed, with an error in a change of 20%, against a bar of 13% and 44% for predicting no change", "least_change_taken_as_resolved": "22%"}, "refractive index": {"bar": "missed, with an error in a change of 11%, against a bar of 3.5% and 22% for predicting no change", "least_change_taken_as_resolved": "13%"}, "mean bond length": {"bar": "missed, with an error in a change of 2.7% among films, against a bar of 2% and 22% for predicting no change", "least_change_taken_as_resolved": "4%"}, "mean coordination number": {"bar": "missed, with an error in a change of 13% (15% among films), against a bar of 10% and 69% for predicting no change", "least_change_taken_as_resolved": "17%"}}, "failed": {"Tauc gap, between like materials": "an error in a change of 29%, against a bar of 9% and 24% for predicting no change"}}, "doubts": ["Its gap in r²SCAN is under 0.25 eV on the spectrum's finer mesh, and defect levels often inflate such a cell's ε∞, which here is 23.5."], "atoms_in_the_cell": {"Ge": 22, "Sb": 40, "Te": 40}, "density_g_per_cm3": 5.753, "youngs_modulus_gpa": 26.575, "mean_coordination": 2.941, "mean_bond_length_angstrom": 2.799, "formation_energy_ev_per_atom": 0.074, "refractive_index": 5.456, "tauc_gap_ev": 0.332, "bulk_modulus_gpa": 23.924, "shear_modulus_gpa": 10.106, "electronic_dielectric_constant": 23.546, "hse06_gap_between_levels_at_gamma_ev": 0.693, "failures": [], "structure_from_the_learned_potential": {"cubic_cell_side_angstrom": 14.79, "positions_angstrom": {"Ge": [[8.329, 1.467, 2.173], [2.139, 11.355, 13.345], [7.465, 8.107, 6.887], [10.712, 4.353, 2.414], [3.134, 0.147, 13.414], [1.703, 2.589, 3.099], [3.749, 11.706, 7.872], [12.801, 1.074, 4.409], [4.554, 0.911, 5.729], [7.869, 2.727, 4.518], [2.349, 6.087, 3.133], [4.739, 7.7, 0.004], [14.43, 2.012, 11.699], [1.021, 9.324, 12.527], [10.111, 9.583, 3.298], [5.835, 3.276, 13.997], [6.487, 14.11, 5.797], [10.823, 6.968, 13.844], [7.151, 13.386, 12.868], [5.522, 11.902, 6.076], [9.737, 11.592, 4.741], [10.427, 10.63, 1.072]], "Sb": [[7.827, 10.695, 6.428], [6.897, 2.897, 7.265], [13.205, 5.671, 5.014], [13.724, 10.673, 11.578], [7.798, 9.261, 10.317], [1.501, 1.378, 0.363], [14.246, 14.115, 11.957], [4.601, 5.963, 7.023], [6.837, 6.838, 4.592], [8.878, 5.721, 10.274], [14.077, 8.044, 8.361], [1.169, 6.571, 9.947], [12.255, 8.394, 10.537], [11.227, 8.001, 5.244], [5.531, 0.282, 9.716], [14.757, 3.471, 13.931], [11.97, 12.376, 6.033], [14.074, 14.416, 0.066], [2.546, 9.073, 10.337], [10.31, 1.138, 13.132], [1.851, 5.344, 7.431], [8.898, 14.358, 0.281], [9.594, 7.879, 8.456], [7.516, 9.158, 3.029], [14.253, 10.348, 2.097], [2.102, 5.24, 13.007], [6.2, 5.038, 11.338], [4.792, 3.912, 9.081], [7.769, 0.181, 7.936], [13.54, 2.328, 8.217], [6.022, 4.187, 3.082], [1.146, 13.82, 5.611], [5.143, 13.686, 14.709], [8.167, 10.569, 14.275], [8.444, 13.847, 4.007], [11.217, 14.345, 9.368], [8.26, 11.832, 9.058], [4.26, 11.312, 3.816], [2.201, 13.342, 11.516], [0.365, 7.334, 14.212]], "Te": [[5.034, 7.546, 12.084], [6.798, 12.239, 2.284], [0.892, 7.096, 5.354], [0.219, 4.647, 2.231], [10.937, 13.41, 12.065], [11.979, 2.049, 2.103], [1.963, 11.022, 5.799], [1.146, 2.719, 9.654], [3.634, 3.945, 4.669], [13.301, 9.856, 5.486], [7.575, 1.241, 12.191], [13.853, 13.541, 3.636], [10.809, 0.681, 6.042], [11.847, 6.48, 1.548], [11.042, 13.113, 1.602], [7.554, 7.82, 0.503], [11.167, 11.465, 8.68], [0.524, 10.881, 9.216], [12.57, 9.674, 14.631], [3.234, 14.386, 3.757], [9.762, 4.632, 4.818], [12.641, 5.54, 7.804], [0.149, 2.275, 5.407], [9.295, 3.53, 8.633], [12.995, 6.265, 12.242], [4.559, 10.903, 14.162], [9.866, 9.754, 12.196], [9.48, 4.706, 13.099], [12.027, 2.548, 10.683], [3.932, 5.051, 0.453], [1.748, 8.72, 1.762], [3.949, 2.319, 12.263], [5.595, 12.434, 10.622], [5.3, 8.432, 8.313], [13.94, 14.249, 8.633], [8.574, 3.953, 0.929], [4.39, 8.248, 4.264], [3.325, 14.473, 7.872], [5.644, 1.591, 1.636], [1.138, 12.384, 0.81]]}}, "structure_relaxed_by_dft": {"cubic_cell_side_angstrom": 14.948, "positions_angstrom": {"Ge": [[8.31, 1.41, 2.092], [2.147, 11.526, 13.409], [7.423, 8.16, 7.057], [10.789, 4.254, 2.422], [3.149, 0.221, 13.423], [1.785, 2.631, 3.048], [3.75, 11.986, 7.973], [12.988, 1.156, 4.474], [4.708, 0.958, 5.644], [7.907, 2.639, 4.551], [2.4, 6.262, 3.242], [4.932, 7.76, 14.849], [14.683, 2.001, 11.781], [0.976, 9.443, 12.706], [10.038, 9.602, 3.453], [5.897, 3.291, 14.16], [6.614, 14.301, 5.811], [10.991, 7.052, 14.13], [7.177, 13.559, 12.857], [5.551, 12.142, 6.205], [9.714, 11.612, 4.929], [10.566, 10.663, 1.259]], "Sb": [[7.789, 10.799, 6.625], [7.167, 3.071, 7.348], [13.264, 5.829, 5.005], [13.753, 10.722, 11.739], [7.849, 9.504, 10.503], [1.543, 1.366, 0.304], [14.453, 14.229, 12.007], [4.512, 6.038, 7.17], [6.74, 6.801, 4.74], [9.016, 5.815, 10.446], [14.139, 8.091, 8.456], [1.108, 6.691, 10.024], [12.364, 8.375, 10.693], [11.361, 8.142, 5.317], [5.57, 0.324, 9.754], [0.059, 3.482, 14.036], [12.022, 12.454, 6.058], [14.268, 14.579, 14.915], [2.5, 9.183, 10.488], [10.354, 1.038, 13.207], [1.75, 5.348, 7.546], [8.957, 14.389, 0.228], [9.569, 8.046, 8.689], [7.432, 9.083, 3.117], [14.495, 10.58, 2.193], [2.207, 5.311, 13.19], [6.369, 5.027, 11.4], [4.947, 3.889, 9.143], [7.828, 0.318, 7.973], [13.712, 2.293, 8.2], [6.055, 4.19, 3.134], [1.189, 13.984, 5.6], [5.182, 13.972, 14.681], [8.348, 10.561, 14.584], [8.563, 13.901, 4.035], [11.378, 14.521, 9.398], [8.408, 12.029, 9.196], [4.342, 11.607, 3.875], [2.218, 13.513, 11.559], [0.455, 7.435, 14.465]], "Te": [[5.173, 7.508, 12.157], [6.794, 12.412, 2.366], [0.838, 7.166, 5.43], [0.384, 4.704, 2.177], [10.932, 13.509, 12.037], [12.142, 1.993, 2.142], [1.934, 11.225, 5.925], [1.194, 2.706, 9.665], [3.682, 4.031, 4.722], [13.428, 10.014, 5.413], [7.603, 1.249, 12.263], [13.996, 13.772, 3.659], [11.028, 0.851, 6.133], [11.999, 6.369, 1.623], [11.131, 13.208, 1.597], [7.751, 7.828, 0.564], [11.339, 11.588, 8.736], [0.513, 10.99, 9.448], [12.73, 9.65, 0.093], [3.371, 14.447, 3.71], [9.791, 4.61, 4.788], [12.782, 5.605, 7.807], [0.219, 2.331, 5.429], [9.488, 3.559, 8.909], [13.224, 6.407, 12.529], [4.551, 11.17, 14.335], [9.924, 9.665, 12.449], [9.656, 4.805, 13.237], [12.28, 2.506, 10.762], [4.045, 5.173, 0.465], [1.762, 8.865, 1.937], [3.998, 2.463, 12.358], [5.668, 12.573, 10.604], [5.232, 8.525, 8.479], [14.125, 14.393, 8.599], [8.722, 3.856, 0.851], [4.356, 8.303, 4.545], [3.379, 14.776, 7.827], [5.623, 1.648, 1.565], [1.17, 12.564, 0.728]]}}, "run_times": ["melt and quench on a learned NEP in LAMMPS, and an anneal on PET-MAD-S 1.6, 6 runs (98 to 102 atoms): 1,217 to 1,682 s each on 4 vCPUs (AMD EPYC).", "r²SCAN+rVV10 relaxation in VASP, 6 runs (98 to 102 atoms): 590 to 1,176 s each on 16 vCPUs (AMD EPYC, Intel Xeon).", "r²SCAN response to a field in VASP, 2 runs (98 to 102 atoms): 1,984 to 3,101 s each on 16 vCPUs (Intel Xeon).", "r²SCAN+rVV10 elastic constants in VASP, 6 runs (98 to 102 atoms): 835 to 2,023 s each on 16 vCPUs (AMD EPYC, Intel Xeon).", "HSE06 levels in VASP, 4 runs (98 to 102 atoms): 138 to 380 s each on 16 vCPUs (AMD EPYC).", "r²SCAN optical spectrum in VASP, 4 runs (98 to 102 atoms): 411 to 781 s each on 16 vCPUs (AMD EPYC, Intel Xeon).", "r²SCAN+rVV10 force constants in VASP (102 atoms): 785 s on 16 vCPUs (AMD EPYC).", "r²SCAN response to a field in VASP, with no result, 2 runs: 88 to 117 s each on 16 vCPUs (AMD EPYC)."]}